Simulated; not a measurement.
{"formula": "BaRhGa2", "space_group": "Pmmn", "property": "relaxed structure and formation energy", "method": {"name": "r²SCAN", "program": "dft", "known_error": "On alloys and other crystals with few anions or none in our tests, it missed measured formation enthalpies by 0.05 eV per atom and volumes by 1.5% on average. Its competing phases and elements may have used any of our builds. Put on one zero, their energies agreed within 0.13 meV per atom in nine of ten, but about one magnetic run in fifty ended in another state."}, "notes": ["A learned potential took the relaxation's first steps, and DFT finished it. No distortion of lower symmetry was looked for, except any that an order of spins or orbitals brings, so the crystal may be unstable against one.", "The hull is built from a list of measured and predicted phases of these elements, in the same method. Most of those were relaxed by a learned potential and then loosely by DFT, which in a few left the potential's cell as it was.", "In our tests the cohesive energies of 22 transition metals missed by 0.4 eV per atom on average, and a compound carries its elements' errors in proportion.", "The states at the Fermi level are averaged over about 0.1 eV.", "The formation energy is relative to bcc Ba, fcc Rh and α-Ga."], "structure": {"origin_choice": 2, "cell": {"a": 4.21, "b": 6.991, "c": 6.43}, "sites": [["Ba", "2a", 0.25, 0.25, 0.1016], ["Rh", "2b", 0.25, 0.75, 0.3777], ["Ga", "4e", 0.25, 0.0464, 0.6135]], "relaxed_in": "r²SCAN", "before_relaxation": {"source": "a calculated one from the Alexandria database", "space_group": "Pmmn", "origin_choice": 2, "cell": {"a": 4.285, "b": 6.977, "c": 6.454}, "sites": [["Ba", "2a", 0.25, 0.25, 0.1023], ["Rh", "2b", 0.25, 0.75, 0.3732], ["Ga", "4e", 0.25, 0.045, 0.6175]]}}, "values": {"formation_energy_eV_per_atom": -0.607, "energy_above_hull_meV_per_atom": 76, "cohesive_energy_eV_per_atom": 3.9, "band_gap_eV": 0.0, "states_at_fermi_level_per_eV_per_atom": 0.63, "unenhanced_sommerfeld_coefficient_mJ_per_K2_per_mol_of_atoms": 1.48, "density_g_per_cm3": 6.66, "volume_Å3_per_atom": 23.65, "magnetic_order": "none", "dimensions_of_bonding": 3, "is_polar": false, "nearest_neighbours_Å": {"Rh–Ga": 2.54, "Ba–Ga": 3.45}, "neighbours": {"Ba": "8 Ga (2 at 3.45, 4 at 3.48 and 2 at 3.59 Å), 6 Rh (2 at 3.73, 2 at 3.92 and 2 at 3.95 Å) and 6 Ba (2 at 4.21 and 4 at 4.28 Å)", "Rh": "6 Ga (4 at 2.54 and 2 at 2.57 Å) and 6 Ba (2 at 3.73, 2 at 3.92 and 2 at 3.95 Å)", "Ga": "3 Rh (2 at 2.54 and 1 at 2.57 Å), 3 Ga (2 at 2.64 and 1 at 2.85 Å) and 4 Ba (1 at 3.45, 2 at 3.48 and 1 at 3.59 Å)"}, "lowest_mixture_of_other_formulas": [{"formula": "BaRh2Ga2", "space_group": "Fddd", "share_of_atoms": 0.625, "formation_energy_eV_per_atom": -0.747, "structure_is_by_analogy": true}, {"formula": "BaGa2", "space_group": "P6/mmm", "share_of_atoms": 0.375, "formation_energy_eV_per_atom": -0.577, "structure_is_from": "the Materials Project"}], "energy_above_that_mixture_meV_per_atom": 76}, "notes_on_the_results": {"notes": ["Another structure of this formula, one built by analogy with a form of BaRhIn₂, in space group Cmcm, lies 20 meV per atom below the crystal. That structure has a formation energy of −0.628 eV per atom and 23.1 Å³ per atom, and is listed with 8 atoms in its primitive cell. On its own mesh of k-points, that structure's gap is zero in r²SCAN.", "No lower state came from starting with parallel or opposed spins."]}, "run_times": {"relaxation_and_ground_state": ["The learned potential PET-MAD, first guess at the structure, which DFT may not use (8 atoms): 8 s on 4 vCPUs (AMD EPYC).", "r²SCAN single point, 8 runs (8 atoms): from 9 s (210 k-points, light settings) to 29 s (200 k-points, spin-polarised, light settings) on 4 vCPUs (Intel Xeon), summing to 2.2 min.", "r²SCAN single point, 4 runs (16 atoms, spin-polarised, light settings): from 12 s (96 k-points) to 15 s (105 k-points) on 16 vCPUs (Intel Xeon), summing to 55 s.", "r²SCAN relaxation, 2 runs (8 atoms): 5 s (192 k-points, 6 steps) and 12 s (480 k-points, 5 steps) on 16 vCPUs.", "r²SCAN single point with band energies (8 atoms, 240 k-points, bands at 222 k-points): 12 s on 16 vCPUs (Intel Xeon).", "Together these used 32 vCPU-minutes."]}}